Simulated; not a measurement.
{"formula": "C16H24N2NiO14S2", "space_group": "P-1", "property": "electric field gradients and quadrupole couplings", "method": {"name": "r²SCAN+rVV10", "program": "our DFT code", "known_error": "In our tests on 74 crystals, none a known magnet or with a U, 83 quadrupole couplings lay typically 10% from the measured ones, but small ones can be far off, and in four salts with nearly degenerate d orbitals Fe's Mössbauer splittings were mostly 1.6 to 3 times too large."}, "notes": ["The gradients are for atoms at rest. Vzz is the tensor's principal value of largest size. A coupling is the size of eQVzz/h, for the isotope's tabulated quadrupole moment Q (Stone, IAEA, INDC(NDS)-0833, 2021). A site's number counts its element's sites in the structure's order.", "The gradient at Ni is less sure than the known error says. In our repeats of gradients over 0.3 × 10²¹ V/m² that passed our other checks, our DFT code's and VASP's sizes differed by over a quarter at 17 of 48 sites of Ni and 12 of 44 of Ir, against 4% of all others.", "The gradients are those of the magnetic state, whose order, uneven filling of the orbitals or slight distortion can give a site a gradient or an asymmetry that the structure's symmetry forbids. Where it makes a site's atoms differ, the largest is given. An NQR line leaves out the hyperfine field of that order, which would split it.", "Our tests had no ²H, and no ¹⁴N in a molecule. Where water or a CH₃, NH₃ or NH₄ group turns, a measured coupling is an average, and can be far smaller.", "The remaining notes are on the crystal's structure and ground state.", "Without a U, the gap in r²SCAN+rVV10 of a compound with moments on an open d shell can be several times too narrow.", "r²SCAN+rVV10 can choose the wrong magnetic order, or give one to a crystal that really has none."], "caution": "Some of these results are doubtful; see the notes after them.", "structure": {"cell": {"a": 7.232, "b": 7.339, "c": 11.374, "alpha": 98.51, "beta": 98.05, "gamma": 110.3}, "sites": [["N", "2i", 0.1691, 0.7271, 0.3406], ["H", "2i", 0.03, 0.3344, 0.2988], ["H", "2i", 0.0533, 0.2568, 0.8659], ["H", "2i", 0.0951, 0.1331, 0.4437], ["H", "2i", 0.1876, 0.7649, 0.9397], ["H", "2i", 0.1968, 0.3811, 0.9857], ["H", "2i", 0.2623, 0.9471, 0.8794], ["H", "2i", 0.2011, 0.0573, 0.2231], ["H", "2i", 0.337, 0.0273, 0.1354], ["H", "2i", 0.3943, 0.8685, 0.5644], ["H", "2i", 0.3702, 0.5018, 0.2172], ["H", "2i", 0.4315, 0.4799, 0.8612], ["H", "2i", 0.4615, 0.6699, 0.7085], ["Ni", "1a", 0, 0, 0], ["C", "2i", 0.1243, 0.4049, 0.3884], ["C", "2i", 0.1608, 0.2938, 0.4696], ["C", "2i", 0.2104, 0.6121, 0.4242], ["C", "2i", 0.2845, 0.3865, 0.5855], ["C", "2i", 0.331, 0.7079, 0.539], ["C", "2i", 0.368, 0.5952, 0.6195], ["C", "2i", 0.4242, 0.7266, 0.112], ["C", "2i", 0.5008, 0.3939, 0.809], ["O", "2i", 0.0695, 0.6377, 0.2373], ["O", "2i", 0.139, 0.2437, 0.9358], ["O", "2i", 0.1403, 0.8545, 0.8977], ["O", "2i", 0.2323, 0.9103, 0.3728], ["O", "2i", 0.2391, 0.0922, 0.1486], ["O", "2i", 0.2894, 0.6283, 0.0194], ["O", "2i", 0.5031, 0.0868, 0.8556], ["S", "2i", 0.3231, 0.2269, 0.6759]], "relaxed_in": "r²SCAN+rVV10", "starting_structure": "a measured one from the Crystallography Open Database"}, "values": {"sites": {"N": {"Vzz_1e21_V_per_m2": -2.55, "asymmetry": 0.47, "Vzz_axis": "at 61° to its shortest bond (to O)", "isotope": "14N", "quadrupole_coupling_size_MHz": 1.26, "highest_NQR_line_MHz": 1.09}, "H1": {"Vzz_1e21_V_per_m2": 2.67, "asymmetry": 0.04, "isotope": "2H", "quadrupole_coupling_size_MHz": 0.185, "highest_NQR_line_MHz": 0.141}, "H2": {"Vzz_1e21_V_per_m2": 3.62, "asymmetry": 0.13, "isotope": "2H", "quadrupole_coupling_size_MHz": 0.25, "highest_NQR_line_MHz": 0.196}, "H3": {"Vzz_1e21_V_per_m2": 2.83, "asymmetry": 0.08, "isotope": "2H", "quadrupole_coupling_size_MHz": 0.196, "highest_NQR_line_MHz": 0.151}, "H4": {"Vzz_1e21_V_per_m2": 3.03, "asymmetry": 0.12, "isotope": "2H", "quadrupole_coupling_size_MHz": 0.209, "highest_NQR_line_MHz": 0.163}, "H5": {"Vzz_1e21_V_per_m2": 2.95, "asymmetry": 0.14, "isotope": "2H", "quadrupole_coupling_size_MHz": 0.204, "highest_NQR_line_MHz": 0.16}, "H6": {"Vzz_1e21_V_per_m2": 3.46, "asymmetry": 0.11, "isotope": "2H", "quadrupole_coupling_size_MHz": 0.239, "highest_NQR_line_MHz": 0.186}, "H7": {"Vzz_1e21_V_per_m2": 4.04, "asymmetry": 0.08, "isotope": "2H", "quadrupole_coupling_size_MHz": 0.28, "highest_NQR_line_MHz": 0.215}, "H8": {"Vzz_1e21_V_per_m2": 2.81, "asymmetry": 0.13, "isotope": "2H", "quadrupole_coupling_size_MHz": 0.194, "highest_NQR_line_MHz": 0.152}, "H9": {"Vzz_1e21_V_per_m2": 2.81, "asymmetry": 0.04, "isotope": "2H", "quadrupole_coupling_size_MHz": 0.194, "highest_NQR_line_MHz": 0.148}, "H10": {"Vzz_1e21_V_per_m2": 2.69, "asymmetry": 0.05, "isotope": "2H", "quadrupole_coupling_size_MHz": 0.186, "highest_NQR_line_MHz": 0.142}, "H11": {"Vzz_1e21_V_per_m2": 2.66, "asymmetry": 0.05, "isotope": "2H", "quadrupole_coupling_size_MHz": 0.184, "highest_NQR_line_MHz": 0.14}, "H12": {"Vzz_1e21_V_per_m2": 2.83, "asymmetry": 0.09, "isotope": "2H", "quadrupole_coupling_size_MHz": 0.195, "highest_NQR_line_MHz": 0.151}, "Ni": {"Vzz_1e21_V_per_m2": 2.4, "asymmetry": 0.48, "isotope": "61Ni", "quadrupole_coupling_size_MHz": 9.42, "highest_NQR_line_MHz": 4.88}, "C1": {"Vzz_1e21_V_per_m2": 3.51, "asymmetry": 0.33}, "C2": {"Vzz_1e21_V_per_m2": 2.42, "asymmetry": 0.3}, "C3": {"Vzz_1e21_V_per_m2": -2.76, "asymmetry": 0.99}, "C4": {"Vzz_1e21_V_per_m2": -2.74, "asymmetry": 0.97}, "C5": {"Vzz_1e21_V_per_m2": 3.54, "asymmetry": 0.26}, "C6": {"Vzz_1e21_V_per_m2": 2.4, "asymmetry": 0.38}, "C7": {"Vzz_1e21_V_per_m2": 3.83, "asymmetry": 0.18}, "C8": {"Vzz_1e21_V_per_m2": 2.74, "asymmetry": 0.21}, "O1": {"Vzz_1e21_V_per_m2": -20.7, "asymmetry": 0.87, "isotope": "17O", "quadrupole_coupling_size_MHz": 12.8, "highest_NQR_line_MHz": 3.46}, "O2": {"Vzz_1e21_V_per_m2": -13.0, "asymmetry": 0.66, "isotope": "17O", "quadrupole_coupling_size_MHz": 8.06, "highest_NQR_line_MHz": 2.26}, "O3": {"Vzz_1e21_V_per_m2": -12.1, "asymmetry": 0.75, "isotope": "17O", "quadrupole_coupling_size_MHz": 7.5, "highest_NQR_line_MHz": 2.07}, "O4": {"Vzz_1e21_V_per_m2": -21.0, "asymmetry": 0.83, "isotope": "17O", "quadrupole_coupling_size_MHz": 13.0, "highest_NQR_line_MHz": 3.53}, "O5": {"Vzz_1e21_V_per_m2": -12.9, "asymmetry": 0.83, "isotope": "17O", "quadrupole_coupling_size_MHz": 8.0, "highest_NQR_line_MHz": 2.18}, "O6": {"Vzz_1e21_V_per_m2": -11.0, "asymmetry": 0.74, "isotope": "17O", "quadrupole_coupling_size_MHz": 6.81, "highest_NQR_line_MHz": 1.88}, "O7": {"Vzz_1e21_V_per_m2": -13.2, "asymmetry": 0.51, "isotope": "17O", "quadrupole_coupling_size_MHz": 8.16, "highest_NQR_line_MHz": 2.34}, "S": {"Vzz_1e21_V_per_m2": -20.4, "asymmetry": 0.89, "isotope": "33S", "quadrupole_coupling_size_MHz": 34.3, "highest_NQR_line_MHz": 19.3}}}, "ground_state": {"method": "r²SCAN+rVV10", "program": "our DFT code", "energy_above_hull_meV_per_atom": 260, "magnetic_order": "ferromagnetic", "kind_of_order_is_decided_in_this_method": false}, "notes_on_the_results": {"notes": ["By Löwdin's projections, N's p orbital along the axis of Vzz holds 1.13 electrons, and the two across it 1.06 each on average. These counts move charge from anions to cations, so they compare only between sites with like neighbours, and to about 0.03 electron. In our tests an imbalance of under 0.2 electron followed the gradient poorly.", "Where the asymmetry is near 1, Vzz's sign and axis say little.", "The remaining notes are on the crystal's structure and ground state.", "Its volume ends 5% smaller than in the measured structure from which it began. The calculation leaves out thermal and zero-point expansion.", "The magnetic order is undecided, since the lowest states are too close to rank with confidence. The spins lie 7.2 Å or more apart and hardly couple, so they would be paramagnetic at all but the lowest temperatures."]}, "run_times": {"this_property": ["Our DFT code, r²SCAN+rVV10 single point with electric field gradients (59 atoms, 90 k-points, spin-polarised): 1.8 min on 16 vCPUs (AMD EPYC).", "Our DFT code, r²SCAN+rVV10 single point (59 atoms, 90 k-points, spin-polarised): 4.5 min on 16 vCPUs (Intel Xeon).", "Together these used 1.7 vCPU-hours."]}}